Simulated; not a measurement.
{"formula": "InCr3S5", "space_group": "C2/m", "property": "electric field gradients and quadrupole couplings", "method": {"name": "r²SCAN", "program": "dft", "known_error": "In our tests on 74 crystals, none a known magnet or with a U, 83 quadrupole couplings lay typically 10% from the measured ones, but small ones can be far off, and in four salts with nearly degenerate d orbitals Fe's Mössbauer splittings were mostly 1.6 to 3 times too large."}, "notes": ["The gradients are for atoms at rest. Vzz is the tensor's principal value of largest size. A coupling is the size of eQVzz/h, for the isotope's tabulated quadrupole moment Q (Stone, IAEA, INDC(NDS)-0833, 2021). A site's number counts its element's sites in the structure's order.", "Spin–orbit coupling is left out, which can move the gradients at and beside In. In our tests it moved some heavy elements' by next to nothing, and Bi's in Bi₂Se₃ by over half.", "The remaining notes are on the crystal's structure and ground state.", "r²SCAN can choose the wrong magnetic order, or give one to a crystal that really has none."], "caution": "Some of these results are doubtful; see the notes after them.", "structure": {"cell": {"a": 19.38, "b": 3.485, "c": 12.017, "beta": 121.88}, "sites": [["In", "4i", 0.2283, 0, 0.3116], ["Cr", "2a", 0, 0, 0], ["Cr", "2c", 0, 0, 0.5], ["Cr", "4i", 0.3362, 0, 0.1127], ["Cr", "4i", 0.4869, 0, 0.728], ["S", "4i", 0.0768, 0, 0.8939], ["S", "4i", 0.0899, 0, 0.4158], ["S", "4i", 0.2456, 0, 0.8821], ["S", "4i", 0.4195, 0, 0.8466], ["S", "4i", 0.4219, 0, 0.3503]], "relaxed_in": "r²SCAN", "starting_structure": "a guess, made by putting other elements into another crystal's structure, and relaxing or resizing it with learned potentials"}, "values": {"sites": {"In": {"Vzz_1e21_V_per_m2": -2.97, "asymmetry": 0.77, "Vzz_axis": "at 36° to its shortest bond (to S)", "isotope": "115In", "quadrupole_coupling_size_MHz": 55.4, "highest_NQR_line_MHz": 8.78}, "Cr1": {"Vzz_1e21_V_per_m2": 2.39, "asymmetry": 0.45, "isotope": "53Cr", "quadrupole_coupling_size_MHz": 8.65, "highest_NQR_line_MHz": 4.47}, "Cr2": {"Vzz_1e21_V_per_m2": -0.98, "asymmetry": 0.68, "isotope": "53Cr", "quadrupole_coupling_size_MHz": 3.56, "highest_NQR_line_MHz": 1.91}, "Cr3": {"Vzz_1e21_V_per_m2": -1.12, "asymmetry": 0.21, "isotope": "53Cr", "quadrupole_coupling_size_MHz": 4.06, "highest_NQR_line_MHz": 2.04}, "Cr4": {"Vzz_1e21_V_per_m2": -1.92, "asymmetry": 0.12, "isotope": "53Cr", "quadrupole_coupling_size_MHz": 6.98, "highest_NQR_line_MHz": 3.5}, "S1": {"Vzz_1e21_V_per_m2": -3.54, "asymmetry": 0.02, "isotope": "33S", "quadrupole_coupling_size_MHz": 5.95, "highest_NQR_line_MHz": 2.97}, "S2": {"Vzz_1e21_V_per_m2": -2.33, "asymmetry": 0.54, "isotope": "33S", "quadrupole_coupling_size_MHz": 3.91, "highest_NQR_line_MHz": 2.05}, "S3": {"Vzz_1e21_V_per_m2": 1.13, "asymmetry": 0.82, "isotope": "33S", "quadrupole_coupling_size_MHz": 1.89, "highest_NQR_line_MHz": 1.05}, "S4": {"Vzz_1e21_V_per_m2": -1.76, "asymmetry": 0.27, "isotope": "33S", "quadrupole_coupling_size_MHz": 2.96, "highest_NQR_line_MHz": 1.5}, "S5": {"Vzz_1e21_V_per_m2": 3.21, "asymmetry": 0.18, "isotope": "33S", "quadrupole_coupling_size_MHz": 5.38, "highest_NQR_line_MHz": 2.71}}}, "ground_state": {"method": "r²SCAN", "program": "dft", "energy_above_hull_meV_per_atom": 2, "magnetic_order": "antiferromagnetic"}, "notes_on_the_results": {"notes": ["By Löwdin's projections, In's p orbital along the axis of Vzz holds 0.34 electrons, and the two across it 0.32 each on average. These counts move charge from anions to cations, so they compare only between sites with like neighbours, and to about 0.03 electron. In our tests an imbalance of under 0.2 electron followed the gradient poorly.", "The gradients are those of the magnetic state, whose order, uneven filling of the orbitals or slight distortion can give a site a gradient or an asymmetry that the structure's symmetry forbids. Where it makes a site's atoms differ, the largest is given. Vzz runs from −2.97 to −2.63 at In, from −1.12 to −1.07 at Cr3, from −3.54 to −3.17 at S1, from −2.33 to +2.16 at S2, from +1.09 to +1.13 at S3 and from −1.76 to −1.18 at S4. An NQR line leaves out the hyperfine field of that order, which would split it.", "Where the asymmetry is near 1, Vzz's sign and axis say little.", "The remaining notes are on the crystal's structure and ground state.", "In its magnetic order, a distortion shifts atoms by up to 0.04 Å, which is averaged out in the structure that is given.", "Without a U, the gap in r²SCAN of a compound with moments on an open d shell can be several times too narrow."]}, "run_times": {"this_property": ["r²SCAN single point with electric field gradients (36 atoms, 90 k-points, spin-polarised): 3.0 min on 16 vCPUs (AMD EPYC).", "r²SCAN single point (36 atoms, 90 k-points, spin-polarised): 3.9 min on 16 vCPUs (AMD EPYC).", "Together these used 1.8 vCPU-hours."]}}